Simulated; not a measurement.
{"formula": "CdZnSeS", "space_group": "R3m", "property": "quasiparticle band gap", "method": {"name": "G₀W₀ from r²SCAN, without phonons or spin–orbit coupling, but for the values that name the coupling", "program": "dft", "known_error": "In our tests on 44 semiconductors without heavy atoms, none an oxide, G₀W₀ from r²SCAN missed the measured band gap by 0.15 eV on average, and was more often too wide."}, "notes": ["For the gap with spin–orbit coupling, each band edge is moved as the coupling moves it in r²SCAN.", "The DFT code gives the quasiparticle levels, and our own scripts extrapolate them in plane waves and k-points and interpolate them onto a denser mesh of k-points."], "structure": {"cell": {"a": 4.045, "c": 20.293}, "sites": [["Cd", "3a", 0, 0, 0], ["Zn", "3a", 0, 0, 0.4908], ["Se", "3a", 0, 0, 0.6111], ["S", "3a", 0, 0, 0.1246]], "relaxed_in": "r²SCAN", "starting_structure": "a calculated one from the Alexandria database"}, "values": {"band_gap_eV": 1.95, "gap_type": "direct", "valence_top_at": "Γ", "conduction_bottom_at": "Γ", "least_direct_gap_eV": 1.95, "numerical_error_eV": 0.07, "quasiparticle_weight_at_valence_top": 0.77, "quasiparticle_weight_at_conduction_bottom": 0.8, "gap_between_the_same_states_in_r²SCAN_eV": 1.11, "gap_between_the_same_states_with_bare_exchange_eV": 7.2, "band_gap_with_spin_orbit_eV": 1.83, "least_direct_gap_with_spin_orbit_eV": 1.83}, "measured": ["Measured on Cd0.5Zn0.5S0.5Se0.5 (wurtzite, P63mc): band gap 2.45 eV (film, 300 K, optical transmission).", "Measured on Cd0.5Zn0.5S0.5Se0.5 (wurtzite, P63mc): band gap 2.43 eV (film, 300 K, optical transmission)."], "ground_state": {"method": "r²SCAN", "program": "dft", "energy_above_hull_meV_per_atom": 86, "band_gap_eV": 1.11, "magnetic_order": "none"}, "notes_on_the_results": {"notes": ["On 108 k-points, with the screening and the empty bands cut off at 100 eV, G₀W₀'s gap is an unconverged 1.74 eV. Extrapolating the mesh, from 64 and 108 points, changes that by +0.05 eV. Extrapolating the basis, by runs with harder PAW files and cutoffs of up to 400 eV on a coarser mesh, and by a remainder that is fitted to higher cutoffs in small cells, changes it by +0.16 eV. The numerical error is about ±0.07 eV, mostly from the basis."]}, "run_times": {"this_property": ["G₀W₀@r²SCAN quasiparticle energies with their ground state, 6 runs (4 atoms): from 6 s (4 k-points, 245 bands, 100 eV screening cutoff) to 36 s (4 k-points, 1,772 bands, 400 eV screening cutoff) on 4 vCPUs, summing to 2.0 min.", "r²SCAN single point with band energies (4 atoms, 108 k-points, bands at 22 k-points): 5 s on 4 vCPUs (Intel Xeon 6975P-C).", "r²SCAN+SOC single point with band energies (4 atoms, 108 k-points, with a search for the band edges over many further k-points): 7 s on 4 vCPUs (Intel Xeon 6975P-C).", "Together these used 8.9 vCPU-minutes."]}}